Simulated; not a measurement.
{"formula": "KY(TeO3)2", "space_group": "Pnma", "property": "relaxed structure and ground state", "method": {"name": "LDA", "program": "dft", "in_general": "The crystal is relaxed with density functional theory in a plane-wave PAW code, using LDA, the local density approximation, with spin. DFT starts from a learned potential's guess (PET-MAD or PET-OMat) where that lies near the starting structure, and from the starting structure too where the guess goes far. A few collinear magnetic orders are tried wherever a moment survives, and the relaxation keeps the starting symmetry unless such an order lowers it. All this is at 0 K, for perfectly ordered crystals, without zero-point energy, spin–orbit coupling, a Hubbard U or long-range dispersion forces.", "caveats": ["Its PAW files were made for PBE, and in tests two programs' LDA formation energies typically differed by 0.01 eV per atom, and by 0.02 in oxides."]}, "values": {"volume_Å3_per_atom": 15.81, "density_g_per_cm3": 5.03, "formation_energy_eV_per_atom": -2.137, "band_gap_eV": 2.7, "least_direct_gap_eV": 2.7, "magnetic_order": "none"}, "structure": {"cell": {"a": 13.081, "b": 6.008, "c": 8.045}, "sites": [["K", "4c", 0.1389, 0.25, 0.017], ["Y", "4c", 0.4182, 0.25, 0.7742], ["Te", "4c", 0.1886, 0.25, 0.5007], ["Te", "4c", 0.4101, 0.25, 0.2276], ["O", "4c", 0.3322, 0.25, 0.532], ["O", "4c", 0.4873, 0.25, 0.0273], ["O", "8d", 0.0213, 0.5098, 0.8209], ["O", "8d", 0.1934, 0.0116, 0.3524]], "relaxed_in": "LDA", "starting_structure": "a measured one from the Crystallography Open Database", "before_relaxation": {"space_group": "Pnma", "cell": {"a": 13.563, "b": 5.991, "c": 8.56}, "sites": [["K", "4c", 0.1296, 0.25, 0.0043], ["Y", "4c", 0.409, 0.25, 0.7878], ["Te", "4c", 0.197, 0.25, 0.5042], ["Te", "4c", 0.4202, 0.25, 0.2213], ["O", "4c", 0.3311, 0.25, 0.5528], ["O", "4c", 0.4783, 0.25, 0.0248], ["O", "8d", 0.0104, 0.5127, 0.8066], ["O", "8d", 0.2007, 0.0116, 0.3676]]}}, "measured": ["Measured at 298 K: a = 13.563 Å, b = 5.991 Å and c = 8.560 Å (Kim et al., Inorganic Chemistry, 2014; COD 4341954). The relaxed volume is 9.1% smaller. In the measured cell, the relaxed fractional coordinates put every atom within 0.20 Å of its measured place."], "notes_on_the_results": {"notes": ["Relaxed KY(TeO₃)₂: space group Pnma, 40 atoms in the primitive cell, 15.81 Å³ per atom, 5.03 g/cm³", "Neighbours: K has 10 O at 2.70 to 3.14 Å. Y has 6 O at 2.20 to 2.25 Å [YO₆ octahedron, angles 85 to 94°]. Te1 and Te2 have 3 O at 1.86 to 1.90 Å [TeO₃ trigonal pyramid]. O1 and O4 have 1 Te at 1.87 to 1.90 Å, 1 Y at 2.24 to 2.25 Å and 2 K at 3.01 to 3.14 Å. O2 has 1 Te at 1.90 Å and 1 Y at 2.23 Å. O3 has 1 Te at 1.86 Å, 1 Y at 2.20 Å and 2 K at 2.70 and 2.86 Å. The shortest K–Y distance is 3.72 Å.", "Formation energy: −2.137 eV per atom, from bcc K (space group Im-3m), hcp Y (space group P6_3/mmc), trigonal Te (space group P3_121) and O₂ molecules.", "Magnetism: no moments survive from a start with parallel spins.", "Band gap (LDA): 2.70 eV, direct, at Γ."]}, "run_times": {"this_calculation": ["The learned potential PET-MAD, first guess at the structure, which DFT may not use (40 atoms): 13 s on 4 vCPUs (AMD EPYC).", "LDA single point (40 atoms, 18 k-points, spin-polarised): 38 s on 4 vCPUs (AMD EPYC).", "LDA single point (40 atoms, 72 k-points): 12 s on 16 vCPUs (AMD EPYC).", "LDA relaxation (40 atoms, 18 k-points, 8 steps): 12 s on 16 vCPUs (AMD EPYC).", "LDA single point with band energies (40 atoms, 18 k-points, bands at 42 k-points): 14 s on 16 vCPUs (AMD EPYC).", "LDA single point with band energies (40 atoms, 18 k-points, bands at 9 k-points): 36 s on 4 vCPUs (AMD EPYC).", "Together these used 16 vCPU-minutes."]}}